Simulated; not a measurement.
{"title": "On CuCl₂(001), one Cu atom takes 1 CF₃COO in exchange for the surface's halide", "sort": "ligand exchange", "process": "A model of a step in thermal atomic layer etching. Materials and reagents are varied systematically, so this pair needn't be a known or workable etch.", "surface": "CuCl₂(001). The reacting atom is one of the top Cu atoms, chosen for its low coordination. It starts with 4 Cl as neighbours, of which no Cl is terminal.", "notation": "Each energy is that of its equation's right side less the left, so it's negative where energy is released. What isn't in square brackets is a gas.", "series": [{"series": "On chlorides, heavier halides and chlorinated surfaces, a metal atom takes 1 CF₃COO in exchange for the surface's halide", "what_changes": "the surface", "here": "CuCl₂(001)"}, {"series": "On CuCl₂(001), one Cu atom takes 1 of an anionic ligand in exchange for the surface's halide", "what_changes": "the ligand", "here": "CF₃COO"}, {"series": "On CuCl₂(001), one Cu atom takes one CF₃COO after another", "what_changes": "their number", "here": 1}], "method": {"slab": "The slab was cut from the crystal, at r²SCAN+rVV10's lattice, as a stoichiometric and nonpolar one whose ending the learned potential PET-MAD chose. Both its sides were relaxed in r²SCAN+rVV10 before its lowest atoms were held. Its ions start in high spin, all parallel. The searches for lower electronic states keep that order, and no Hubbard U is used. For this record DFT relaxed all but the 30 held atoms of the slab's 90 (Cu₃₀Cl₆₀), in a periodic cell of 13.04 by 13.04 Å at 101° (1.67 nm²) that is 27.5 Å high.", "dft": "Plane-wave PAW DFT in our DFT code, with a cutoff of 570 eV (around which the plane waves fade out), the Γ point alone, Gaussian smearing of 0.02 eV and a dipole correction. Each gas is one molecule in a box, at the same cutoff. Structures were converged on r²SCAN+rVV10's own forces, to 0.03 eV/Å unless a doubt says otherwise, by our optimiser, in which a learned potential only chooses the next point. Each energy is then a single point with a search for lower electronic states, magnetic ones included. The values in HSE06-D3(BJ), rev-vdW-DF2 and RPBE are such single points on r²SCAN+rVV10's structures, and not those methods' own minima or saddles. RPBE has no dispersion term, so can put a state that dispersion binds, as it does a large adsorbed molecule, far too high.", "search": "Each changed surface was searched with the potential PET-MAD-S 1.6, learned from r²SCAN without spin, with D3(BJ) added, in 144 to 480 relaxations from random starts, short hot dynamics, ligands placed anew and hops of anions. The lowest forms were then annealed and ranked again by a second learned potential, for further starts. Only forms in which every ligand is whole and bonded to the reacting atom, and no other metal atom has moved by over 1.6 Å, were counted. Those counts include a deeper search, from new starts and with more moves of anions, for the surface without its Cu atom and 2 Cl. The vacancy was also searched without the limit on moves, which gained 0.1 eV at most. Molecules' shapes and spins were searched with the learned potential OrbMol-v2. DFT relaxed the lowest one or few of each, and its own lowest is given. A lower form may exist.", "crystal": "The bulk crystal is CuCl₂ in the space group C2/m, relaxed in r²SCAN+rVV10, with a 7×7×4 mesh of k-points. It starts as a ferromagnet, and its largest moment in μB ends at 0.7 in HSE06-D3(BJ), 0.5 in RPBE, 0.5 in rev-vdW-DF2 and 0.6 in r²SCAN+rVV10."}, "known_errors": ["This sort missed our check against the temperatures at which chlorosilanes and TiCl₄ begin to etch fluoride powders, which tests only an order. Over 17 cases, the energy of an atom's whole removal from one flat face in r²SCAN+rVV10 put 28 of 38 like pairs (74%) in the measured order, where the mark was 75% and chance gives 50%. Those cases rest on seven slabs, and no other ligand or sort of surface was tested.", "A search with twice the effort and another seed led DFT to a form of one of the changed surfaces over 0.1 eV lower in 11 of 46 repeated cases (by up to 1.33 eV). Those repeats were made without any deeper search. On halides, slabs with 1.5 to 2.1 times the atoms changed 12 cases' energies by 0.076 eV on average (2.1% of their mean size), and by at most 0.22. VASP, on the same structures and where it found the same total moments, changed 26 cases' energies by 0.035 eV on average (1.3% of their mean size), and by at most 0.18. A finer k-mesh changed 24 cases' energies by 0.007 eV on average (0.2% of their mean size), and by at most 0.08.", "With two or more ligands on the atom, one search alone can miss a far lower form. ", "Molecules and crystals passed our check of the changes between like cases, against measured or tabulated enthalpies, which include the vibrations that these energies lack. r²SCAN+rVV10's mean errors, with their shares of the enthalpies' mean size, were 0.17 eV (5%) for 19 sublimations of halides, 0.10 eV (9%) for 13 gaseous dimers and adducts, 0.31 eV (33%) for 9 gas reactions that each exchange two to four F for Cl (half of it from InF₃ alone) and 0.33 eV (35%) for 4 reactions that form gaseous acetylacetonates. In the first two groups its values mostly lie above the enthalpies. On r²SCAN+rVV10's structures the four shares were 4, 8, 50 and 52% in HSE06-D3(BJ); 11, 10, 39 and 46% in rev-vdW-DF2; 43, 42, 41 and 53% in RPBE; 4, 5, 35 and 24% in ωB97M-V.", "Energies are electronic ones, extrapolated to no smearing, with no zero-point, thermal or entropy terms and no spin–orbit coupling. They hold for this slab and coverage, and the slab's size wasn't varied for this case.", "These are differences between minima. No barrier was calculated, nor any decomposition of the ligands, and each gas is the one written molecule, though some would condense or form larger ones."], "values": [{"quantity": "energy to take up the last ligand from its acid", "definition": "[the starting surface] + CF₃COOH → [the surface with 1 CF₃COO on its Cu atom and 1 Cl fewer] + HCl", "eV": {"r²SCAN+rVV10": 0.6, "HSE06-D3(BJ)": 0.78, "rev-vdW-DF2": 0.7, "RPBE": 1.18}, "agreement": "The 3 methods with dispersion agree on the sign, and span 0.18 eV, or 30% of r²SCAN+rVV10's value. RPBE, without dispersion, has the same sign as r²SCAN+rVV10."}, {"quantity": "energy for the atom to leave with its ligands", "definition": "[the surface with 1 CF₃COO on its Cu atom and 1 Cl fewer] → [the surface without its Cu atom and 2 Cl] + CuCl(CF₃COO)", "eV": {"r²SCAN+rVV10": 3.07, "HSE06-D3(BJ)": 3.06, "rev-vdW-DF2": 2.34, "RPBE": 0.38}, "agreement": "The 3 methods with dispersion agree on the sign, and span 0.73 eV, or 24% of r²SCAN+rVV10's value. RPBE, without dispersion, has the same sign as r²SCAN+rVV10."}, {"quantity": "energy for the atom to leave as its plain halide", "definition": "[the starting surface] → [the surface without its Cu atom and 2 Cl] + CuCl₂", "eV": {"r²SCAN+rVV10": 3.57, "HSE06-D3(BJ)": 3.71, "rev-vdW-DF2": 2.79, "RPBE": 1.26}, "agreement": "The 3 methods with dispersion agree on the sign, and span 0.92 eV, or 26% of r²SCAN+rVV10's value. RPBE, without dispersion, has the same sign as r²SCAN+rVV10."}, {"quantity": "energy of the whole removal from this site", "definition": "[the starting surface] + CF₃COOH → [the surface without its Cu atom and 2 Cl] + CuCl(CF₃COO) + HCl", "eV": {"r²SCAN+rVV10": 3.67, "HSE06-D3(BJ)": 3.84, "rev-vdW-DF2": 3.03, "RPBE": 1.57}, "agreement": "The 3 methods with dispersion agree on the sign, and span 0.81 eV, or 22% of r²SCAN+rVV10's value. RPBE, without dispersion, has the same sign as r²SCAN+rVV10."}, {"quantity": "energy of the whole removal from the bulk crystal", "definition": "[one Cu atom's share of the bulk crystal] + CF₃COOH → CuCl(CF₃COO) + HCl", "eV": {"r²SCAN+rVV10": 2.12, "HSE06-D3(BJ)": 2.24, "rev-vdW-DF2": 1.8, "RPBE": 0.84}, "agreement": "The 3 methods with dispersion agree on the sign, and span 0.44 eV, or 21% of r²SCAN+rVV10's value. RPBE, without dispersion, has the same sign as r²SCAN+rVV10."}], "notes": ["In 4 of the slabs the program warned of a lower magnetic state than the order that is kept.", "In RPBE and rev-vdW-DF2 a slab has next to no gap where r²SCAN+rVV10 gives it one, so those values are less sure.", "HSE06-D3(BJ)'s values are less sure, since the program warned of the surface without its Cu atom and 2 Cl (lower energy magnetic state).", "rev-vdW-DF2's values are less sure, since the program warned of the starting surface, the surface with 1 CF₃COO on its Cu atom and 1 Cl fewer, the surface without its Cu atom and 2 Cl and CuCl₂ (lower energy magnetic state, fractionally occupied shell).", "RPBE's values are less sure, since the program warned of the starting surface, the surface with 1 CF₃COO on its Cu atom and 1 Cl fewer, the surface without its Cu atom and 2 Cl and CuCl₂ (lower energy magnetic state, changed orbitals)."], "states": {"about": "All of these are r²SCAN+rVV10's, unless a key names another method. An atom's number is its place in the cell, and a bonded neighbour is any atom within about 1.3 times the sum of the covalent radii. Atoms' moments are Hirshfeld's. A slab's gap and edges are those of the whole thin slab at its k-points, surface states and underside included, so they aren't the material's own. Where a molecule has no bound empty level, its LUMO is a state of its box. The dipole is the whole cell's, and is positive where its positive end is on top. Numbers differ from state to state. Positions are those of the reacting atom, its ligands and their bonded neighbours, or of the atoms around a vacancy, with the vacuum along +z.", "each": [{"state": "the starting surface", "formula": "Cu₃₀Cl₆₀", "bonded_neighbours_Å": {"Cu22": "Cl46 2.28, Cl54 2.28, Cl73 2.28, Cl81 2.28"}, "bonds_that_tie_it_to_the_surface_Å": {"Cu22": [2.28, 2.28, 2.28, 2.28]}, "bader_charges_e": {"Cu22": 1.01}, "moments_muB": {"cell": 30.0, "Cu22": 0.58, "sizes on the other Cu": "0.58 to 0.58"}, "gap_eV": {"r²SCAN+rVV10": 0.87, "HSE06-D3(BJ)": 2.53}, "band_edges_from_the_vacuum_eV": {"r²SCAN+rVV10": {"highest_filled": -7.12, "lowest_empty": -6.25}, "HSE06-D3(BJ)": {"highest_filled": -7.99, "lowest_empty": -5.46}}, "dipole_e_Å": 0.0, "positions_Å": "Cu22 5.84 7.99 13.11; Cl46 7.50 8.77 11.75; Cl54 5.40 6.21 11.75; Cl73 6.27 9.77 14.47; Cl81 4.18 7.21 14.47"}, {"state": "the surface with 1 CF₃COO on its Cu atom and 1 Cl fewer", "formula": "Cu₃₀C₂O₂Cl₅₉F₃", "other_starts_relaxed_by_dft_lie_higher_by_eV": [0.0, 0.11, 0.11], "bonded_neighbours_Å": {"Cu22": "O90 1.98, Cl54 2.25, Cl73 2.27, Cl46 2.27"}, "bonds_that_tie_it_to_the_surface_Å": {"Cu22": [2.25, 2.27, 2.27]}, "ligands'_bonds_to_metal_atoms_Å": ["CF₃COO: O90–Cu22 1.98, O96–Cu25 1.94"], "rise_from_its_starting_place_Å": -0.01, "bader_charges_e": {"Cu22": 1.07, "O90": -1.24, "O96": -1.18, "sum over the ligands": -0.67}, "moments_muB": {"cell": 30.0, "Cu22": 0.6, "sizes on the other Cu": "0.57 to 0.60"}, "gap_eV": {"r²SCAN+rVV10": 0.87, "HSE06-D3(BJ)": 2.54}, "band_edges_from_the_vacuum_eV": {"r²SCAN+rVV10": {"highest_filled": -7.16, "lowest_empty": -6.29}, "HSE06-D3(BJ)": {"highest_filled": -8.05, "lowest_empty": -5.51}}, "dipole_e_Å": -0.03, "positions_Å": "Cu22 5.70 8.18 13.10; Cu25 3.92 5.10 13.48; Cl46 7.46 8.72 11.77; Cl54 5.34 6.21 12.08; Cl73 6.34 9.88 14.46; O90 4.17 8.06 14.36; C91 4.18 7.21 15.29; C92 4.06 7.74 16.74; F93 5.28 8.09 17.16; F94 3.27 8.82 16.79; F95 3.57 6.82 17.56; O96 4.31 5.98 15.17"}, {"state": "CF₃COOH", "formula": "C₂HO₂F₃", "bonded_neighbours_Å": {"H1": "O2 0.97"}, "bader_charges_e": {"H1": 0.61, "O8": -1.18}}, {"state": "HCl", "formula": "HCl", "bonded_neighbours_Å": {"H1": "Cl2 1.28"}, "bader_charges_e": {"H1": 0.29, "Cl2": -0.29}}, {"state": "the surface without its Cu atom and 2 Cl", "formula": "Cu₂₉Cl₅₈", "other_starts_relaxed_by_dft_lie_higher_by_eV": [0.18, 0.59], "bonded_neighbours_Å": {"Cl53": "Cu24 2.13, Cu10 2.65", "Cl45": "Cu18 2.13, Cu6 2.65", "Cu24": "Cl53 2.13, Cl84 2.23, Cl61 2.26, Cl81 2.55", "Cu18": "Cl45 2.13, Cl69 2.23, Cl39 2.26, Cl70 2.55", "Cu10": "Cl54 2.27, Cl51 2.28, Cl62 2.29, Cl59 2.32, Cl53 2.65", "Cu6": "Cl54 2.27, Cl51 2.28, Cl46 2.29, Cl43 2.32, Cl45 2.65"}, "moments_muB": {"cell": 29.0, "sizes on the other Cu": "0.57 to 0.59"}, "gap_eV": {"r²SCAN+rVV10": 0.5, "HSE06-D3(BJ)": 2.05}, "dipole_e_Å": 0.07, "positions_Å": "Cu6 9.26 7.32 13.03; Cu10 7.19 4.78 13.03; Cu18 7.91 10.75 12.78; Cu24 3.55 5.42 12.78; Cl45 7.45 8.87 11.88; Cl53 5.30 6.25 11.88"}, {"state": "CuCl(CF₃COO)", "formula": "CuC₂O₂ClF₃", "bonded_neighbours_Å": {"Cu1": "O3 1.96, O9 1.97, Cl2 2.04, C4 2.27"}, "bader_charges_e": {"Cu1": 1.03, "Cl2": -0.48, "O3": -1.14, "O9": -1.13}, "moments_muB": {"molecule": 1.0, "Cu1": 0.56, "Cl2": 0.2, "O3": 0.11, "O9": 0.11}, "homo_lumo_gap_eV": {"r²SCAN+rVV10": 1.41, "HSE06-D3(BJ)": 3.17}, "positions_Å": "Cu1 7.52 7.24 10.69; Cl2 7.18 6.62 12.61; O3 7.21 6.89 8.78; C4 7.89 7.92 8.55; C5 8.10 8.39 7.11; F6 8.43 7.36 6.33; F7 9.05 9.31 7.03; F8 6.95 8.92 6.65; O9 8.37 8.57 9.52"}, {"state": "CuCl₂", "formula": "CuCl₂", "bonded_neighbours_Å": {"Cu1": "Cl2 2.03, Cl3 2.03"}, "bader_charges_e": {"Cu1": 0.87, "Cl3": -0.43}, "moments_muB": {"molecule": 1.0, "Cu1": 0.49, "Cl2": 0.26, "Cl3": 0.26}}]}, "run_times": ["r²SCAN+rVV10 relaxation in our DFT code, with the learned potential PET-MAD choosing the steps, 12 runs (87 to 96 atoms): 189 to 828 s each on 16 vCPUs (AMD EPYC, Intel Xeon).", "r²SCAN+rVV10 single point in our DFT code, with a search for lower electronic states, 12 runs (87 to 96 atoms): 120 to 500 s each on 16 vCPUs (AMD EPYC, Intel Xeon).", "search for low forms with the learned potential PET-MAD and D3(BJ), 5 runs (87 to 96 atoms): 581 to 1,837 s each on 16 vCPUs (AMD EPYC, Intel Xeon).", "search for low forms with the learned potential PET-MAD and D3(BJ) (90 atoms): 885 s on 32 vCPUs (Intel Xeon).", "rev-vdW-DF2 single point in our DFT code, with a search for lower electronic states, 4 runs (87 to 96 atoms): 92 to 202 s each on 16 vCPUs (AMD EPYC, Intel Xeon).", "RPBE single point in our DFT code, with a search for lower electronic states, 4 runs (87 to 96 atoms): 75 to 348 s each on 16 vCPUs (AMD EPYC, Intel Xeon).", "HSE06-D3(BJ) single point in our DFT code, with a search for lower electronic states, 3 runs (87 to 90 atoms): 19 to 24 s each on one H200.", "anneals by molecular dynamics, and relaxations with a learned potential, and not DFT, 3 runs (87 to 96 atoms): 73 to 106 s each on one shared H100.", "HSE06-D3(BJ) single point in our DFT code, with a search for lower electronic states (96 atoms): 27 s on one H100.", "search for a molecule's low forms with the learned potential OrbMol-v2, 4 runs (2 to 9 atoms): 9 to 22 s each on 8 vCPUs (AMD EPYC).", "r²SCAN+rVV10 relaxation of a molecule in our DFT code, with the learned potential OrbMol-v2 choosing the steps, 4 runs (2 to 9 atoms): 13 to 182 s each on 16 vCPUs (AMD EPYC).", "r²SCAN+rVV10 single point of a molecule in our DFT code, with a search for lower electronic states, 3 runs (2 to 8 atoms): 37 to 78 s each on 8 vCPUs (AMD EPYC).", "rev-vdW-DF2 single point of a molecule in our DFT code, with a search for lower electronic states, 3 runs (2 to 8 atoms): 21 to 66 s each on 8 vCPUs (AMD EPYC).", "RPBE single point of a molecule in our DFT code, with a search for lower electronic states, 3 runs (2 to 8 atoms): 9 to 74 s each on 8 vCPUs (AMD EPYC).", "HSE06-D3(BJ) single point of a molecule in our DFT code, with a search for lower electronic states, 2 runs (3 to 8 atoms): 15 to 17 s each on one H200.", "ωB97M-V single point of a molecule in our DFT code, with a search for lower electronic states, 2 runs (3 to 8 atoms): 19 s each on one H200.", "HSE06-D3(BJ) single point of a molecule in our DFT code, with a search for lower electronic states (2 atoms): 17 s on 8 vCPUs (AMD EPYC).", "ωB97M-V single point of a molecule in our DFT code, with a search for lower electronic states (2 atoms): 60 s on 8 vCPUs (AMD EPYC).", "r²SCAN+rVV10 single point of a molecule in our DFT code, with a search for lower electronic states (9 atoms): 89 s on 16 vCPUs (Intel Xeon).", "rev-vdW-DF2 single point of a molecule in our DFT code, with a search for lower electronic states (9 atoms): 53 s on 16 vCPUs (Intel Xeon 6975P-C).", "RPBE single point of a molecule in our DFT code, with a search for lower electronic states (9 atoms): 92 s on 16 vCPUs (Intel Xeon).", "HSE06-D3(BJ) single point of a molecule in our DFT code, with a search for lower electronic states (9 atoms): 15 s on one H100.", "ωB97M-V single point of a molecule in our DFT code, with a search for lower electronic states (9 atoms): 18 s on one H100.", "r²SCAN+rVV10 single point of the bulk crystal in our DFT code, with a search for lower electronic states (3 atoms): 8 s on 16 vCPUs (AMD EPYC).", "rev-vdW-DF2 single point of the bulk crystal in our DFT code, with a search for lower electronic states (3 atoms): 7 s on 16 vCPUs (AMD EPYC).", "RPBE single point of the bulk crystal in our DFT code, with a search for lower electronic states (3 atoms): 7 s on 16 vCPUs (AMD EPYC).", "HSE06-D3(BJ) single point of the bulk crystal in our DFT code, with a search for lower electronic states (3 atoms): 12 s on one H100."]}